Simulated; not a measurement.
{"material": "amorphous AlGaO₃ on Ge", "family": "amorphous insulators on silicon, germanium and other cubic channels", "design": {"channel": "Ge", "host": "Al", "guest": "Ga", "share": 0.5, "nitrogen": 0}, "what": "one periodic stack of amorphous AlGaO₃ and Ge(001), with two interfaces", "formula": "Al30Ga30Ge88O106", "method": "A stack is periodic, with two abrupt interfaces on Ge(001), and has no native oxide, interlayer, hydrogen or fixed charge. The insulator has just enough extra anions to take the electrons of the faces' cut bonds. The insulator was melted and quenched between the faces by the learned potential PET-MAD, with every mass set to 25 u, under restraints that keep the channel whole, its back bonds free of anions, the anions apart and the film unpolarised. Then r²SCAN relaxed it for up to about eight steps at one k-point, with the channel's inner planes held, and lined up the two sides by the potentials at their atoms. The insulator's edges are medians over 6 cells of the glass alone, which PET-MAD quenched and r²SCAN relaxed. They are from PBE0 with 1/ε∞ of exact exchange, in one snapshot of PET-MAD's zero-point and 300 K vibrations. The channel's edges are HSE06's at r²SCAN's lattice, with the valence edge raised as spin–orbit coupling raises r²SCAN's. The code is our DFT code, but for the channel's lattice and spin–orbit shift and the glass's ε∞, which are VASP's.", "check_against_measurements": {"summary": "This method failed its check, against internal photoemission from one group on 12 channels and photoemission from seven groups on silicon. Between channels, a change in the insulator's conduction edge over the channel's valence edge was 0.68 eV off (root mean square), where 0.5 was allowed and predicting no change gives 0.70. A change of insulator was 0.69 eV off for electrons, against 0.64, and 0.87 for holes, against 0.92. Without silica, both were about twice as far off as predicting no change. Against internal photoemission, the conduction edges of insulators other than silica lay 0.5 eV too low on silicon, on average, and 0.5 eV too high on germanium. Barriers for holes were 0.7 eV too high on average, and Al₂O₃'s and HfO₂'s on silicon 0.9 to 2.3 eV too high. Nine of the alloy channels weren't compared, SiGe among them. The channel's gap, which the barrier for electrons subtracts, is unchecked, as are the density, the permittivity and the bonds.", "properties": {}}, "caveats": ["The potential feels no long-range field, and it sets where the ions near the interface end up, and so the interface's dipole. Melting eight pairs again in r²SCAN moved their mean barriers by up to 0.7 eV, and the standard errors leave that out.", "A stack has a gap if r²SCAN gives it over 0.3 eV at its one k-point. The others are averaged in, and the mean is unsound if they are the majority.", "By our own rule, a cell is partly crystallised if its cations' strongest Bragg peak is over half a perfect crystal's. Glassy ones have 0.15 to 0.4 of it, and some lie between.", "The hybrid's gaps of these glasses can miss those of real films by about 2 eV either way. Silica's is 9.9 eV against a measured 8.9 (Afanas'ev and Stesmans, 2000)."], "against_photoemission": "This very pair wasn't compared. In the check's Al₂O₃ on Ge, the insulator's conduction edge over the channel's valence edge is 0.58 eV above one group's measured value, and the barrier for holes is 0.48 eV above what follows from that group's gap of the insulator. This design may miss by another amount.", "this_stack": {"electron_barrier_ev": 1.188, "hole_barrier_ev": 4.02, "r2scan_gap_at_one_k_point_ev": 0.751}, "mean_of_all_stacks": {"electron_barrier_ev": 1.301, "hole_barrier_ev": 3.907, "percent_with_a_gap": 100.0}, "partly_crystallised": false, "strongest_bragg_peak_of_the_cations": 0.26, "mean_atom_of_the_channel_faces": {"bonds_to_insulator_anions": 2.062, "bonds_to_insulator_cations": 0.0, "bonds_along_the_face": 0.0, "share_with_under_four_bonds": 0.0}, "largest_force_left_ev_angstrom": 0.124, "quench_ps": 14.7, "structure_from_learned_potential": {"lattice_angstrom": [[11.361, 0.0, 0.0], [0.0, 11.361, 0.0], [0.0, 0.0, 31.501]], "sites_fractional": [["Ge", 0.9882, 0.9567, 0.4445], ["Ge", 0.2785, 0.2471, 0.4516], ["Ge", 0.0088, 0.4559, 0.4581], ["Ge", 0.2917, 0.7646, 0.4618], ["Ge", 0.5015, 0.978, 0.4608], ["Ge", 0.7731, 0.2631, 0.45], ["Ge", 0.4848, 0.471, 0.4489], ["Ge", 0.7752, 0.7552, 0.4466], ["Ge", 0.137, 0.3561, 0.4062], ["Ge", 0.3935, 0.1119, 0.4091], ["Ge", 0.1426, 0.8552, 0.4073], ["Ge", 0.3796, 0.6216, 0.4084], ["Ge", 0.637, 0.3772, 0.4049], ["Ge", 0.8809, 0.1166, 0.4067], ["Ge", 0.6292, 0.8713, 0.4079], ["Ge", 0.8917, 0.6075, 0.4095], ["Ge", 0.9996, 0.2458, 0.3614], ["Ge", 0.2549, 0.9987, 0.3634], ["Ge", 0.0057, 0.7416, 0.3623], ["Ge", 0.2479, 0.5012, 0.3627], ["Ge", 0.5055, 0.248, 0.3625], ["Ge", 0.7472, 0.0006, 0.3618], ["Ge", 0.5005, 0.7501, 0.3625], ["Ge", 0.7557, 0.5044, 0.361], ["Ge", 0.125, 0.125, 0.3156], ["Ge", 0.375, 0.375, 0.3156], ["Ge", 0.125, 0.625, 0.3156], ["Ge", 0.375, 0.875, 0.3156], ["Ge", 0.625, 0.125, 0.3156], ["Ge", 0.875, 0.375, 0.3156], ["Ge", 0.625, 0.625, 0.3156], ["Ge", 0.875, 0.875, 0.3156], ["Ge", 0.0, 0.0, 0.2705], ["Ge", 0.25, 0.25, 0.2705], ["Ge", 0.0, 0.5, 0.2705], ["Ge", 0.25, 0.75, 0.2705], ["Ge", 0.5, 0.0, 0.2705], ["Ge", 0.75, 0.25, 0.2705], ["Ge", 0.5, 0.5, 0.2705], ["Ge", 0.75, 0.75, 0.2705], ["Ge", 0.125, 0.375, 0.2254], ["Ge", 0.375, 0.125, 0.2254], ["Ge", 0.125, 0.875, 0.2254], ["Ge", 0.375, 0.625, 0.2254], ["Ge", 0.625, 0.375, 0.2254], ["Ge", 0.875, 0.125, 0.2254], ["Ge", 0.625, 0.875, 0.2254], ["Ge", 0.875, 0.625, 0.2254], ["Ge", 0.0, 0.25, 0.1803], ["Ge", 0.25, 0.0, 0.1803], ["Ge", 0.0, 0.75, 0.1803], ["Ge", 0.25, 0.5, 0.1803], ["Ge", 0.5, 0.25, 0.1803], ["Ge", 0.75, 0.0, 0.1803], ["Ge", 0.5, 0.75, 0.1803], ["Ge", 0.75, 0.5, 0.1803], ["Ge", 0.125, 0.125, 0.1352], ["Ge", 0.375, 0.375, 0.1352], ["Ge", 0.125, 0.625, 0.1352], ["Ge", 0.375, 0.875, 0.1352], ["Ge", 0.625, 0.125, 0.1352], ["Ge", 0.875, 0.375, 0.1352], ["Ge", 0.625, 0.625, 0.1352], ["Ge", 0.875, 0.875, 0.1352], ["Ge", 0.0024, 0.0013, 0.0923], ["Ge", 0.2472, 0.2571, 0.0891], ["Ge", 0.9983, 0.5033, 0.0861], ["Ge", 0.2474, 0.7515, 0.0887], ["Ge", 0.4979, 0.0053, 0.0889], ["Ge", 0.7473, 0.2558, 0.0883], ["Ge", 0.504, 0.5008, 0.089], ["Ge", 0.7495, 0.7479, 0.0894], ["Ge", 0.1269, 0.3791, 0.041], ["Ge", 0.3785, 0.1409, 0.0436], ["Ge", 0.1219, 0.883, 0.0449], ["Ge", 0.3773, 0.6263, 0.0456], ["Ge", 0.6334, 0.389, 0.0396], ["Ge", 0.8856, 0.1321, 0.05], ["Ge", 0.6275, 0.8789, 0.0467], ["Ge", 0.8708, 0.6306, 0.04], ["Ge", 0.0091, 0.2372, 0.9989], ["Ge", 0.2452, 0.0183, 0.0018], ["Ge", 0.9679, 0.7923, 0.0005], ["Ge", 0.2742, 0.4902, 0.9984], ["Ge", 0.4866, 0.2853, 0.9952], ["Ge", 0.7683, 0.0005, 0.0085], ["Ge", 0.4824, 0.7747, 0.0034], ["Ge", 0.7355, 0.5296, 0.9882], ["O", 0.0956, 0.5159, 0.5022], ["Al", 0.0954, 0.9169, 0.6068], ["O", 0.4809, 0.0548, 0.6407], ["O", 0.4812, 0.0714, 0.821], ["Al", 0.2694, 0.8019, 0.8574], ["O", 0.0243, 0.5053, 0.9153], ["Al", 0.206, 0.1324, 0.5488], ["O", 0.9213, 0.3013, 0.9611], ["O", 0.6217, 0.2732, 0.6424], ["Ga", 0.5538, 0.6475, 0.9203], ["O", 0.529, 0.3404, 0.5667], ["O", 0.952, 0.2693, 0.7854], ["Ga", 0.2816, 0.5537, 0.8164], ["Ga", 0.8704, 0.7598, 0.5917], ["O", 0.5454, 0.2664, 0.9399], ["O", 0.035, 0.1426, 0.556], ["O", 0.3845, 0.9073, 0.9963], ["O", 0.5594, 0.022, 0.5101], ["Al", 0.3909, 0.827, 0.7405], ["Ga", 0.5476, 0.6203, 0.6995], ["O", 0.8776, 0.3479, 0.8687], ["Al", 0.5143, 0.7172, 0.821], ["Al", 0.9096, 0.4105, 0.9215], ["Al", 0.1404, 0.6343, 0.6323], ["Al", 0.7345, 0.6303, 0.5365], ["Al", 0.086, 0.1101, 0.681], ["Ga", 0.3522, 0.165, 0.8347], ["Al", 0.7369, 0.5957, 0.7804], ["O", 0.2621, 0.441, 0.7203], ["O", 0.3849, 0.8807, 0.4793], ["O", 0.2256, 0.0925, 0.8589], ["Ga", 0.1461, 0.1024, 0.917], ["Ga", 0.6724, 0.2284, 0.7543], ["Ga", 0.4763, 0.0221, 0.573], ["O", 0.2895, 0.6146, 0.6537], ["O", 0.59, 0.3513, 0.8554], ["Ga", 0.8471, 0.2461, 0.6674], ["Ga", 0.9633, 0.0031, 0.5341], ["O", 0.6294, 0.6379, 0.973], ["O", 0.6989, 0.7407, 0.5754], ["Al", 0.6378, 0.1387, 0.9273], ["O", 0.4158, 0.9744, 0.724], ["O", 0.8369, 0.0854, 0.5154], ["O", 0.4461, 0.8531, 0.5808], ["O", 0.8633, 0.6224, 0.6864], ["O", 0.6316, 0.0831, 0.7368], ["O", 0.1827, 0.618, 0.7761], ["O", 0.597, 0.7279, 0.6565], ["Ga", 0.9771, 0.6206, 0.7296], ["O", 0.2035, 0.9739, 0.5686], ["Al", 0.3768, 0.0827, 0.6825], ["O", 0.1705, 0.8738, 0.8215], ["Al", 0.5588, 0.7404, 0.6006], ["O", 0.3855, 0.8897, 0.8773], ["Al", 0.1523, 0.2215, 0.776], ["O", 0.4174, 0.6761, 0.7269], ["O", 0.2263, 0.5063, 0.8692], ["O", 0.7412, 0.188, 0.8067], ["O", 0.2689, 0.7084, 0.5184], ["O", 0.0669, 0.9846, 0.4907], ["O", 0.3714, 0.3792, 0.9759], ["O", 0.7669, 0.2455, 0.5627], ["O", 0.8864, 0.5497, 0.7717], ["Ga", 0.4068, 0.9289, 0.9361], ["O", 0.8012, 0.8748, 0.7161], ["O", 0.3763, 0.3621, 0.627], ["Al", 0.3701, 0.303, 0.5735], ["O", 0.2394, 0.5772, 0.9558], ["O", 0.4721, 0.7731, 0.9456], ["Ga", 0.1383, 0.7815, 0.7749], ["Al", 0.098, 0.0153, 0.8386], ["O", 0.6656, 0.2196, 0.4852], ["Al", 0.8768, 0.9676, 0.6738], ["O", 0.3874, 0.4458, 0.7968], ["O", 0.2313, 0.0736, 0.6693], ["O", 0.1587, 0.7306, 0.8874], ["O", 0.2128, 0.2655, 0.5808], ["O", 0.52, 0.5411, 0.4958], ["Al", 0.9954, 0.2629, 0.8468], ["O", 0.8265, 0.8399, 0.6405], ["O", 0.2138, 0.1939, 0.4969], ["O", 0.3099, 0.2132, 0.7805], ["O", 0.8884, 0.6467, 0.5427], ["O", 0.1071, 0.126, 0.9766], ["Al", 0.4896, 0.3665, 0.8986], ["O", 0.7663, 0.7475, 0.7997], ["O", 0.8782, 0.8602, 0.467], ["Ga", 0.926, 0.5012, 0.6544], ["Ga", 0.5227, 0.0107, 0.7671], ["O", 0.7372, 0.4174, 0.7963], ["Al", 0.1491, 0.5864, 0.9117], ["O", 0.0965, 0.078, 0.7856], ["O", 0.9855, 0.7726, 0.7585], ["O", 0.9518, 0.0726, 0.7127], ["O", 0.4966, 0.8447, 0.7856], ["O", 0.1044, 0.6383, 0.6923], ["O", 0.096, 0.2553, 0.8985], ["O", 0.9832, 0.4358, 0.7157], ["Ga", 0.6337, 0.109, 0.6357], ["Ga", 0.6884, 0.3594, 0.592], ["O", 0.9813, 0.3822, 0.5668], ["O", 0.0354, 0.7528, 0.9536], ["O", 0.589, 0.5914, 0.8037], ["O", 0.9014, 0.3401, 0.482], ["O", 0.7839, 0.0938, 0.6566], ["O", 0.6913, 0.9496, 0.8506], ["Ga", 0.2104, 0.3469, 0.873], ["O", 0.954, 0.1103, 0.849], ["Ga", 0.2851, 0.8236, 0.5666], ["Ga", 0.9391, 0.108, 0.7687], ["Ga", 0.7545, 0.7972, 0.8561], ["O", 0.4172, 0.2326, 0.6994], ["O", 0.6792, 0.6458, 0.7296], ["Ga", 0.9145, 0.2493, 0.5375], ["O", 0.4839, 0.5163, 0.904], ["O", 0.7937, 0.2944, 0.7219], ["O", 0.0764, 0.9631, 0.8941], ["O", 0.1331, 0.3149, 0.8218], ["Al", 0.7951, 0.071, 0.8412], ["O", 0.544, 0.3313, 0.7585], ["O", 0.2758, 0.028, 0.9449], ["Ga", 0.004, 0.5436, 0.5593], ["O", 0.0242, 0.9805, 0.6498], ["O", 0.131, 0.2401, 0.7207], ["Ga", 0.3762, 0.3353, 0.7476], ["O", 0.2424, 0.8077, 0.7333], ["O", 0.8201, 0.388, 0.6365], ["O", 0.5996, 0.7408, 0.87], ["O", 0.8644, 0.9003, 0.9813], ["O", 0.7267, 0.167, 0.8835], ["Al", 0.8761, 0.3913, 0.7589], ["O", 0.3617, 0.6937, 0.8321], ["O", 0.3481, 0.4518, 0.5463], ["O", 0.3645, 0.288, 0.8756], ["O", 0.0073, 0.2237, 0.6496], ["O", 0.895, 0.7963, 0.8787], ["O", 0.0954, 0.4405, 0.6463], ["Ga", 0.0815, 0.3142, 0.6072], ["O", 0.7017, 0.6836, 0.4869], ["Al", 0.5133, 0.487, 0.5472], ["O", 0.5075, 0.4819, 0.6744], ["Al", 0.689, 0.1247, 0.53], ["Al", 0.8504, 0.8478, 0.7679], ["O", 0.5297, 0.0278, 0.916], ["O", 0.1594, 0.5694, 0.5786], ["O", 0.6972, 0.0977, 0.9747], ["Al", 0.7377, 0.3038, 0.8462], ["O", 0.7775, 0.4805, 0.9381], ["O", 0.6787, 0.5001, 0.5589], ["Ga", 0.754, 0.7443, 0.6828], ["Ga", 0.396, 0.5226, 0.6293], ["Al", 0.4892, 0.327, 0.6636], ["O", 0.9748, 0.6251, 0.6155], ["O", 0.8588, 0.9832, 0.7944], ["Ga", 0.5318, 0.9641, 0.8621], ["Al", 0.2361, 0.5497, 0.5316], ["O", 0.3746, 0.3669, 0.4645], ["O", 0.9725, 0.8804, 0.5722], ["O", 0.1774, 0.7838, 0.6107], ["Ga", 0.555, 0.4321, 0.8051], ["O", 0.6337, 0.0627, 0.5796], ["Ga", 0.2571, 0.6179, 0.7159], ["Al", 0.0273, 0.8174, 0.9037], ["O", 0.482, 0.605, 0.5885], ["O", 0.3732, 0.1416, 0.5597], ["Al", 0.1251, 0.3847, 0.6996]]}, "structure_after_r2scan": {"lattice_angstrom": [[11.361, 0.0, 0.0], [0.0, 11.361, 0.0], [0.0, 0.0, 31.501]], "sites_fractional": [["Ge", 0.9839, 0.9544, 0.4438], ["Ge", 0.2714, 0.2461, 0.4502], ["Ge", 0.9989, 0.4516, 0.4565], ["Ge", 0.2842, 0.7619, 0.4597], ["Ge", 0.4947, 0.9734, 0.4582], ["Ge", 0.7641, 0.2579, 0.448], ["Ge", 0.4787, 0.469, 0.4482], ["Ge", 0.7717, 0.7517, 0.4457], ["Ge", 0.1312, 0.3546, 0.4057], ["Ge", 0.3888, 0.1114, 0.4091], ["Ge", 0.1377, 0.8558, 0.4065], ["Ge", 0.3767, 0.6187, 0.4078], ["Ge", 0.6323, 0.3766, 0.4047], ["Ge", 0.8773, 0.1137, 0.4068], ["Ge", 0.6275, 0.868, 0.4072], ["Ge", 0.8875, 0.6053, 0.4092], ["Ge", 0.9958, 0.2434, 0.3606], ["Ge", 0.2533, 0.9977, 0.3624], ["Ge", 0.0034, 0.7395, 0.3617], ["Ge", 0.2445, 0.4995, 0.3621], ["Ge", 0.5027, 0.2463, 0.3618], ["Ge", 0.7454, 0.9987, 0.361], ["Ge", 0.4979, 0.7488, 0.3616], ["Ge", 0.7527, 0.502, 0.3602], ["Ge", 0.125, 0.125, 0.3156], ["Ge", 0.375, 0.375, 0.3156], ["Ge", 0.125, 0.625, 0.3156], ["Ge", 0.375, 0.875, 0.3156], ["Ge", 0.625, 0.125, 0.3156], ["Ge", 0.875, 0.375, 0.3156], ["Ge", 0.625, 0.625, 0.3156], ["Ge", 0.875, 0.875, 0.3156], ["Ge", 0.0, 0.0, 0.2705], ["Ge", 0.25, 0.25, 0.2705], ["Ge", 0.0, 0.5, 0.2705], ["Ge", 0.25, 0.75, 0.2705], ["Ge", 0.5, 0.0, 0.2705], ["Ge", 0.75, 0.25, 0.2705], ["Ge", 0.5, 0.5, 0.2705], ["Ge", 0.75, 0.75, 0.2705], ["Ge", 0.125, 0.375, 0.2254], ["Ge", 0.375, 0.125, 0.2254], ["Ge", 0.125, 0.875, 0.2254], ["Ge", 0.375, 0.625, 0.2254], ["Ge", 0.625, 0.375, 0.2254], ["Ge", 0.875, 0.125, 0.2254], ["Ge", 0.625, 0.875, 0.2254], ["Ge", 0.875, 0.625, 0.2254], ["Ge", 0.0, 0.25, 0.1803], ["Ge", 0.25, 0.0, 0.1803], ["Ge", 0.0, 0.75, 0.1803], ["Ge", 0.25, 0.5, 0.1803], ["Ge", 0.5, 0.25, 0.1803], ["Ge", 0.75, 0.0, 0.1803], ["Ge", 0.5, 0.75, 0.1803], ["Ge", 0.75, 0.5, 0.1803], ["Ge", 0.125, 0.125, 0.1352], ["Ge", 0.375, 0.375, 0.1352], ["Ge", 0.125, 0.625, 0.1352], ["Ge", 0.375, 0.875, 0.1352], ["Ge", 0.625, 0.125, 0.1352], ["Ge", 0.875, 0.375, 0.1352], ["Ge", 0.625, 0.625, 0.1352], ["Ge", 0.875, 0.875, 0.1352], ["Ge", 0.0003, 0.0025, 0.0923], ["Ge", 0.2466, 0.2578, 0.0892], ["Ge", 0.9963, 0.5037, 0.0869], ["Ge", 0.2448, 0.753, 0.089], ["Ge", 0.4956, 0.006, 0.0888], ["Ge", 0.7456, 0.2566, 0.0889], ["Ge", 0.5016, 0.5019, 0.0891], ["Ge", 0.7471, 0.7489, 0.0897], ["Ge", 0.1224, 0.3784, 0.0414], ["Ge", 0.3739, 0.1395, 0.0425], ["Ge", 0.1171, 0.8817, 0.044], ["Ge", 0.3725, 0.6263, 0.0456], ["Ge", 0.6285, 0.387, 0.0395], ["Ge", 0.8794, 0.1309, 0.0496], ["Ge", 0.6234, 0.878, 0.0463], ["Ge", 0.8665, 0.6294, 0.0401], ["Ge", 0.0033, 0.2374, 0.9996], ["Ge", 0.2361, 0.0204, 0.0017], ["Ge", 0.9621, 0.79, 0.0006], ["Ge", 0.2669, 0.4917, 0.9989], ["Ge", 0.478, 0.2872, 0.9957], ["Ge", 0.7632, 0.9985, 0.008], ["Ge", 0.4759, 0.7748, 0.0038], ["Ge", 0.7277, 0.5284, 0.9891], ["O", 0.0807, 0.5142, 0.5013], ["Al", 0.078, 0.9146, 0.6056], ["O", 0.4626, 0.053, 0.6401], ["O", 0.4624, 0.0705, 0.8201], ["Al", 0.2546, 0.8002, 0.8569], ["O", 0.0124, 0.5003, 0.9144], ["Al", 0.1897, 0.1298, 0.5466], ["O", 0.9131, 0.2994, 0.9619], ["O", 0.6039, 0.2702, 0.6412], ["Ga", 0.5438, 0.6433, 0.9208], ["O", 0.5115, 0.3371, 0.5651], ["O", 0.937, 0.2674, 0.7846], ["Ga", 0.2652, 0.5513, 0.816], ["Ga", 0.8528, 0.7567, 0.5901], ["O", 0.5335, 0.2647, 0.94], ["O", 0.0192, 0.1404, 0.5544], ["O", 0.3797, 0.9065, 0.9965], ["O", 0.5465, 0.0198, 0.5086], ["Al", 0.3719, 0.8246, 0.7398], ["Ga", 0.5294, 0.618, 0.6982], ["O", 0.8614, 0.3443, 0.8689], ["Al", 0.4983, 0.7145, 0.8207], ["Al", 0.8973, 0.4061, 0.9217], ["Al", 0.1234, 0.6329, 0.6311], ["Al", 0.7165, 0.6272, 0.535], ["Al", 0.0672, 0.1069, 0.6803], ["Ga", 0.3341, 0.1655, 0.834], ["Al", 0.7184, 0.5943, 0.779], ["O", 0.2435, 0.4389, 0.7198], ["O", 0.3772, 0.8779, 0.4766], ["O", 0.2106, 0.089, 0.8586], ["Ga", 0.1339, 0.0983, 0.9168], ["Ga", 0.6548, 0.2249, 0.7537], ["Ga", 0.4616, 0.0196, 0.5694], ["O", 0.2711, 0.6112, 0.6529], ["O", 0.5736, 0.3488, 0.855], ["Ga", 0.8282, 0.2434, 0.6664], ["Ga", 0.9482, 0.9993, 0.5324], ["O", 0.6202, 0.6349, 0.9734], ["O", 0.6799, 0.7374, 0.5738], ["Al", 0.6246, 0.1362, 0.9273], ["O", 0.3964, 0.9722, 0.7234], ["O", 0.8224, 0.0824, 0.5143], ["O", 0.4294, 0.8512, 0.5792], ["O", 0.8452, 0.62, 0.6845], ["O", 0.613, 0.0799, 0.7362], ["O", 0.1652, 0.6153, 0.776], ["O", 0.579, 0.7248, 0.6549], ["Ga", 0.9578, 0.6189, 0.7281], ["O", 0.1867, 0.972, 0.5677], ["Al", 0.3587, 0.0806, 0.6818], ["O", 0.1537, 0.8712, 0.8211], ["Al", 0.5404, 0.7378, 0.5992], ["O", 0.3725, 0.8857, 0.877], ["Al", 0.1326, 0.2215, 0.7754], ["O", 0.3994, 0.6746, 0.7255], ["O", 0.2116, 0.5051, 0.869], ["O", 0.725, 0.1853, 0.8059], ["O", 0.2551, 0.7076, 0.5168], ["O", 0.0583, 0.9809, 0.4912], ["O", 0.3637, 0.3806, 0.9762], ["O", 0.751, 0.244, 0.5608], ["O", 0.8668, 0.5477, 0.7699], ["Ga", 0.3957, 0.924, 0.9363], ["O", 0.7851, 0.8718, 0.7147], ["O", 0.3596, 0.3584, 0.6256], ["Al", 0.3525, 0.2997, 0.572], ["O", 0.2264, 0.5752, 0.9559], ["O", 0.464, 0.7701, 0.9458], ["Ga", 0.1201, 0.778, 0.7747], ["Al", 0.0821, 0.0129, 0.8382], ["O", 0.6542, 0.2163, 0.4829], ["Al", 0.8588, 0.9646, 0.6727], ["O", 0.3706, 0.4442, 0.7958], ["O", 0.2128, 0.0723, 0.669], ["O", 0.144, 0.7287, 0.8867], ["O", 0.1962, 0.2609, 0.5799], ["O", 0.5079, 0.5406, 0.4956], ["Al", 0.9792, 0.2593, 0.847], ["O", 0.8082, 0.837, 0.6388], ["O", 0.2013, 0.1943, 0.495], ["O", 0.2905, 0.213, 0.7799], ["O", 0.8706, 0.6425, 0.5424], ["O", 0.1012, 0.1256, 0.9769], ["Al", 0.4744, 0.3639, 0.8987], ["O", 0.7486, 0.7456, 0.7985], ["O", 0.8722, 0.8593, 0.4661], ["Ga", 0.9096, 0.4974, 0.6534], ["Ga", 0.5041, 0.0072, 0.7663], ["O", 0.721, 0.4142, 0.796], ["Al", 0.1349, 0.5857, 0.912], ["O", 0.0797, 0.077, 0.7855], ["O", 0.9675, 0.7699, 0.7578], ["O", 0.9348, 0.0684, 0.7123], ["O", 0.4785, 0.8416, 0.7848], ["O", 0.0862, 0.635, 0.6911], ["O", 0.0805, 0.2504, 0.8982], ["O", 0.9646, 0.4331, 0.7145], ["Ga", 0.6148, 0.1055, 0.635], ["Ga", 0.6704, 0.3559, 0.5903], ["O", 0.9654, 0.3791, 0.5656], ["O", 0.0223, 0.7472, 0.9525], ["O", 0.5711, 0.5888, 0.8022], ["O", 0.8911, 0.3366, 0.4802], ["O", 0.7656, 0.091, 0.6558], ["O", 0.6736, 0.9472, 0.8497], ["Ga", 0.1929, 0.3463, 0.8735], ["O", 0.9368, 0.1072, 0.8483], ["Ga", 0.2677, 0.8221, 0.5652], ["Ga", 0.9223, 0.1056, 0.7682], ["Ga", 0.7384, 0.795, 0.8551], ["O", 0.3989, 0.2309, 0.6986], ["O", 0.6614, 0.6442, 0.7282], ["Ga", 0.8989, 0.2471, 0.5358], ["O", 0.4709, 0.514, 0.9042], ["O", 0.776, 0.291, 0.7212], ["O", 0.0603, 0.9613, 0.8939], ["O", 0.1162, 0.3127, 0.8222], ["Al", 0.778, 0.0683, 0.8404], ["O", 0.5266, 0.3276, 0.7583], ["O", 0.2626, 0.0201, 0.9444], ["Ga", 0.9883, 0.5406, 0.5583], ["O", 0.0059, 0.9767, 0.6487], ["O", 0.1116, 0.2384, 0.72], ["Ga", 0.3585, 0.3335, 0.7469], ["O", 0.2234, 0.8043, 0.7328], ["O", 0.803, 0.3845, 0.6354], ["O", 0.5872, 0.7335, 0.8693], ["O", 0.8593, 0.8978, 0.9811], ["O", 0.7099, 0.1641, 0.8824], ["Al", 0.8585, 0.3887, 0.7581], ["O", 0.3457, 0.6914, 0.8314], ["O", 0.3307, 0.4496, 0.5451], ["O", 0.3481, 0.287, 0.8754], ["O", 0.9879, 0.2188, 0.6484], ["O", 0.8802, 0.7957, 0.8771], ["O", 0.0782, 0.4346, 0.6452], ["Ga", 0.0637, 0.3083, 0.606], ["O", 0.6913, 0.6831, 0.4851], ["Al", 0.4954, 0.4845, 0.5464], ["O", 0.4888, 0.4788, 0.6736], ["Al", 0.6743, 0.1225, 0.5283], ["Al", 0.8326, 0.8458, 0.7667], ["O", 0.5152, 0.0267, 0.9157], ["O", 0.1437, 0.5689, 0.5774], ["O", 0.6902, 0.0916, 0.973], ["Al", 0.7214, 0.3016, 0.8455], ["O", 0.7669, 0.4776, 0.9389], ["O", 0.6611, 0.4979, 0.5586], ["Ga", 0.7358, 0.742, 0.6812], ["Ga", 0.3772, 0.5191, 0.6282], ["Al", 0.4716, 0.3241, 0.6626], ["O", 0.9595, 0.6215, 0.6146], ["O", 0.8412, 0.9806, 0.7935], ["Ga", 0.5147, 0.9664, 0.8616], ["Al", 0.2199, 0.5493, 0.5303], ["O", 0.3675, 0.3657, 0.4632], ["O", 0.9557, 0.8772, 0.571], ["O", 0.1612, 0.7822, 0.6097], ["Ga", 0.5378, 0.4293, 0.8046], ["O", 0.617, 0.063, 0.5785], ["Ga", 0.2389, 0.616, 0.7151], ["Al", 0.012, 0.8151, 0.9031], ["O", 0.4633, 0.6024, 0.5876], ["O", 0.3573, 0.1384, 0.5578], ["Al", 0.1069, 0.3826, 0.6987]]}, "definitions": "The barrier for holes is the channel's valence edge less the insulator's, and that for electrons is the insulator's conduction edge less the channel's. By our own rule, the glass's valence edge passes over one filled level for every 20 anions, which in oxides usually puts it 0.2 to 0.7 eV under the highest, and with nitrogen can put it further. Its conduction edge passes over up to as many empty levels that are spread over fewer than ten atoms.", "run_times": ["r²SCAN and HSE06 on the channel's crystal in our DFT code (8 atoms): 44 s on 16 vCPUs (Intel Xeon).", "melt, quench and vibrations of the glass with PET-MAD, 6 runs (125 atoms): 2,563 to 3,198 s each on 4 vCPUs (AMD EPYC).", "r²SCAN relaxation of the glass in our DFT code, 6 runs (125 atoms): 83 to 258 s each on 16 vCPUs (AMD EPYC).", "levels of the glass in our DFT code, once with HSE06 and twice with dielectric-dependent PBE0, 6 runs (125 atoms): 264 to 330 s each on 16 vCPUs (AMD EPYC).", "melt and quench of the insulator on the channel with PET-MAD, 10 runs (254 atoms): 1,251 to 1,963 s each on 16 vCPUs (AMD EPYC).", "r²SCAN relaxation of the stack in our DFT code, 10 runs (254 atoms): 256 to 722 s each on 16 vCPUs (AMD EPYC, Intel Xeon)."]}